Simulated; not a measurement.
{"formula": "ZnAsF5", "space_group": "C2/c", "property": "point defect", "of": {"defect": "F vacancy", "site": ["F", "8f", 0.2216, 0.4242, 0.4632]}, "method": {"name": "HSE06 supercell at one k-point, with the atoms held where r²SCAN left them after a search in PBEsol, and corrected for its size", "program": "VASP 6.6.1, with our DFT code for the band gap and the permittivities, and pydefect 0.10.1 for the correction", "known_error": "Seven anion vacancies' levels were 0.5 eV from measured ones on average."}, "notes": ["Charges from +1 to −1 were calculated, in a supercell of 70 atoms whose images lie 9.5 Å apart. There, at one mean-value k-point, away from Γ, VASP relaxed nine defect structures with PBEsol, and then, with r²SCAN, the best at each charge that the defect held. A relaxation stops, often at its first step in the second functional, once it is predicted to gain under 4 meV more in the first or 8 meV in the second, and that gain is counted. One that runs out of steps may have up to 50 meV left. The size correction (after Kumagai and Oba) uses a static permittivity of 8 to 22 by axis. Of three sites it is on the one that is lowest at a charge of +1, by 0.13 and 0.58 eV in PBEsol. Its other charges were started only there, and on another site its levels may differ.", "The remaining notes are on the crystal's structure and ground state.", "The gap of a halide in r²SCAN is typically 25 to 35% too narrow, by our tests."], "caution": "Some of these results are doubtful; see the notes after them.", "structure": {"cell": {"a": 7.144, "b": 7.391, "c": 7.218, "beta": 102.6}, "sites": [["Zn", "4a", 0, 0, 0], ["As", "4e", 0, 0.441, 0.25], ["F", "4e", 0, 0.9152, 0.25], ["F", "8f", 0.1027, 0.2704, 0.1307], ["F", "8f", 0.2216, 0.4242, 0.4632]], "relaxed_in": "r²SCAN", "starting_structure": "a calculated one from the Alexandria database"}, "values": {"host_band_gap_eV": 6.53, "stable_charges": null, "transition_levels": [{"charges": "+1/-1", "above_valence_band_eV": null, "below_conduction_band_eV": null}]}, "ground_state": {"method": "r²SCAN", "program": "our DFT code", "energy_above_hull_meV_per_atom": 96, "magnetic_order": "none"}, "notes_on_the_results": {"notes": ["VASP then ran HSE06 on three of the defect's structures and on the perfect cell, with the atoms held. Those are the states that were stable in r²SCAN or might become so, and the hybrid hasn't tested any other charge. The valence-band top is the perfect cell's highest level, moved by r²SCAN's step from its k-point to the true top, and the gap of 6.5 eV is HSE06's by our DFT code.", "The study in r²SCAN has these doubts. At a charge of −1, but for the move of the conduction-band bottom to HSE06's, electrons are bound hardly more deeply than in the perfect crystal, if at all, and may lie on the host. So that charge isn't counted. Whether a charge more negative than +1 is stable isn't known, since that turns on an energy that this method can't give. The hybrid ran only on its structures, so a level beside a charge of −1 isn't settled here either.", "As the Fermi level rises through the gap, the defect's charge seems to go from +1 to −1. (+1/−1) isn't settled, and came out 4.09 eV above the valence-band top and 2.44 eV below the conduction-band bottom. It takes more than one electron at once (negative U), and there the charge 0 lies 0.50 eV higher.", "Counting from the valence-band top, the study from r²SCAN's energies, in the same gap, has (+1/−1) at 4.04 eV. Not all of that study's levels are settled.", "At a charge of +1, its nearest As (at first 1.96 Å away) moves about 0.15 Å inwards, and its nearest Zn (at first 2.03 Å away) moves about 0.4 Å outwards. At a charge of −1, its nearest As (at first 1.96 Å away) moves about 0.55 Å inwards, and its nearest Zn (at first 2.03 Å away) moves about 0.6 Å inwards.", "HSE06 often makes so wide a gap too narrow, by a few tenths of an eV or, in the widest, by over 2 eV, so levels may lie further from one edge or both than is given, and one just inside the true gap may be missed.", "The remaining notes are on the crystal's structure and ground state.", "The crystal's relaxation moved far from the starting structure."]}, "run_times": {"this_property": ["Our DFT code, r²SCAN single point (14 atoms, 50 k-points): 13 s on 4 vCPUs (Intel Xeon).", "Our DFT code, r²SCAN single point (14 atoms, 240 k-points): 5 s on 16 vCPUs (AMD EPYC).", "Our DFT code, HSE06 single point with band energies (14 atoms, 45 k-points, bands at 6 k-points): 44 s on 16 vCPUs (AMD EPYC).", "Our DFT code, r²SCAN single point with band energies (14 atoms, 96 k-points, bands at 4 k-points): 29 s on 4 vCPUs (Intel Xeon).", "Our DFT code, r²SCAN DFPT Γ-point phonons, permittivity and Born charges with their ground state (14 atoms, 50 k-points, further k-points of its own for the field's response): 20 s on 16 vCPUs (AMD EPYC).", "pydefect, finite-size charge corrections, 10 runs: 2 to 4 s each on 4 vCPUs, summing to 26 s.", "Its runs, timed or not, include those on the perfect crystal, and the semilocal search for the defect's structures."]}}